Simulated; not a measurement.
{"formula": "Hf2IrAu3", "space_group": "P4mm", "property": "orbital make-up of the electronic states", "method": {"name": "r²SCAN, with Löwdin's projections of the states", "program": "our DFT code", "known_error": "In our tests on 61 crystals, our DFT code and VASP agreed within 0.05 eV on a centre and 1 point on a share nine times in ten, but another choice of orbitals often changes a share by 10 to 60% of itself, and typically moves a centre by 0.1 eV, or by 0.3 for an early metal's d and 0.7 for a metal's p."}, "notes": ["Our DFT code projects the states on free atoms' orbitals, made orthogonal by Löwdin's method, and our own script averages over energy, so counts and shares are approximate.", "A shell's centre is the mean energy of the middle 80% of its filled states, over all its element's atoms, and its marks are the means around their 10% and 90% points. Its count includes its share of the bonds, so a formally empty shell has one too.", "Energies are from the Fermi level, and states are counted down to −12 eV, or −17 for Hf 5d. A shell may have gaps between its marks, so its centre is a mean and needn't be a level. Weight in a distant band can pull a mark far out, and the centre too.", "Densities of states are of both spins, and are converged to about 5%, except beside narrow peaks and in dips. Those at the Fermi level are averaged over about 0.1 eV, so beside a steep edge they take in its tail.", "The rest of the states lies in shells that aren't named, such as most elements' outer s, or in no orbital, as between the atoms. Most metals' empty p shells aren't projected on, so their neighbours' counts and shares take in part of that weight.", "These states are calculated without spin–orbit coupling, which would split Au 5d, Hf 5d and Ir 5d."], "values": {"filled_shells": {"Hf 5d": {"electrons_per_atom": 3.0, "centre_eV": -3.28, "lower_mark_eV": -6.7, "upper_mark_eV": -0.8}, "Ir 5d": {"electrons_per_atom": 8.1, "centre_eV": -2.51, "lower_mark_eV": -5.2, "upper_mark_eV": -1.1}, "Au 5d": {"electrons_per_atom": 9.5, "centre_eV": -5.44, "lower_mark_eV": -6.8, "upper_mark_eV": -3.5}}, "states_at_the_fermi_level_per_eV_per_atom": 0.43, "mean_states_per_eV_per_atom_in_ranges_from_the_fermi_level": {"−1.5 to 0 eV": 0.44, "−0.3 to 0 eV": 0.44, "0 to 0.3 eV": 0.45, "0 to 1.5 eV": 0.41}, "shares_at_the_fermi_level_percent": {"Hf 5d": 39, "Ir 5d": 29, "Au 5d": 5, "the rest": 28}, "states_at_the_fermi_level_per_eV_per_atom_of_its_element": {"Hf 5d": 0.51, "Ir 5d": 0.74, "Au 5d": 0.04}}, "structure": {"cell": {"a": 3.516, "c": 8.68}, "sites": [["Hf", "1a", 0, 0, 0], ["Hf", "1b", 0.5, 0.5, 0.4788], ["Ir", "1a", 0, 0, 0.3321], ["Au", "1a", 0, 0, 0.6598], ["Au", "1b", 0.5, 0.5, 0.1556], ["Au", "1b", 0.5, 0.5, 0.8281]], "relaxed_in": "r²SCAN", "starting_structure": "a calculated one from the Open Quantum Materials Database"}, "ground_state": {"method": "r²SCAN", "program": "our DFT code", "energy_above_hull_meV_per_atom": 12, "magnetic_order": "none"}, "notes_on_the_results": {"notes": ["Within 1.5 eV of the Fermi level the density of states, per eV and atom and averaged over about 0.1 eV, is highest (0.90) at −1.20 eV. It stays above half of that from −1.38 to −0.98 eV. Within 1.5 eV of the Fermi level it is lowest (0.21) at −0.55 eV."]}, "run_times": {"this_property": ["Our DFT code, r²SCAN single point with density of states (6 atoms, 400 k-points, 2,888-point k-mesh for the density of states): 80 s on 4 vCPUs (AMD EPYC)."]}}